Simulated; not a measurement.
{"step": "(CH3)3CN* + O* → CH3C(CH2)(CH3)N* + OH*", "face": "Mo(110)", "about": "Part of a network of reactions for the thermal atomic layer deposition of Mo on itself. The slab was cut from the crystal at rev-vdW-DF2's lattice (a = 3.149 Å), and is 6.7 Å thick, with its lowest 50% of atoms held. In rev-vdW-DF2's tests of this slab with Cl, CO and an adatom, a finer k-mesh than the energies' moved an energy of adsorption by up to 0.03 eV (1.5%), a wider cell (where the site was the same) by 0.02 eV (0.8%), and more held layers by 0.02 eV (0.9%), where the percentages are of those energies' mean size. ", "method": "Plane-wave PAW DFT in our DFT code. rev-vdW-DF2 made the structures and vibrations, from starts that learned potentials proposed, and r²SCAN+rVV10, optB88-vdW and RPBE are single points on those structures. optB88-vdW is close kin to rev-vdW-DF2, so their agreement shows little, and RPBE has no dispersion, so it binds large fragments too weakly. A star marks what is adsorbed. Each fragment is alone in its cell on a clean face, where a film that grows is crowded and rough. Energies are electronic, with no zero-point energy unless they say so. The slab is Mo64, with its lowest 32 atoms held, in a cell of 1.12 nm² by 25 Å, with a dipole correction. Its k-mesh is 2×2 shifted for structures and 3×3 for energies, which are extrapolated from a Gaussian smearing of 0.2 eV. Each energy had a search for lower electronic states. rev-vdW-DF2's also tested for a magnet, and the other methods have spin only where it found one. Wavenumbers are with the slab held still, so by the reduced mass the stretch of a bond to one of its atoms is too low, by up to about half where that atom is much the lighter. Reactants and products are each at their lowest found, and apart, from runs that aren't among those timed here. Atoms count as bonded within 1.22 times the sum of their covalent radii plus 0.1 Å, and hollows of different stacking aren't told apart.", "search": "The learned potential PET-MAD began 18 scans and 40 guesses with the bonds half made, and refined the lowest, which it also tried at 24 other places. Another learned potential climbed from 32 copies of the lowest tops. DFT tried 3 of the lowest paths, and a lower one may exist. Moves between sites and conformers are taken to be faster than the step. One calculator jumped between all these structures, which is the likely cause of any warning on its trajectory's energy.", "known_errors": ["Against 15 barriers of small molecules on Ru, Rh, Ir and NiAl, derived from measurements (three are those of functionals that match molecular beams, one of them RPBE), the mean absolute error was 0.41 eV (46% of the mean size) in rev-vdW-DF2, 0.50 (55%) in r²SCAN+rVV10, 0.35 (39%) in optB88-vdW and 0.16 (18%) in RPBE. On average rev-vdW-DF2 put the 7 from the gas 0.56 eV (77%) too low, the 5 splittings on the surface 0.29 eV (31%) too low and the 3 recombinations 0.28 eV (22%) too high. In rev-vdW-DF2, 29 differences between them of over 0.2 eV (0.87 on average) were 58% off, and 86% had the right sign. So rev-vdW-DF2 missed our pass mark (0.2 eV and 25%, with differences under 50% off and 85% right in sign). RPBE met it. Trends between faces are barely tested. No measured case had a halogen, a precursor or a large ligand, or was on Mo or a silicide.", "A random 162 steps were searched again on PET-MAD alone, about three times as hard and from another seed. In rev-vdW-DF2 its top was over 0.1 eV lower (about 14% of a typical barrier) in 24, and that much higher in 11. Only 10 of the lower ones were converged saddles that lead to the products, and those were at most 0.5 eV lower.", "As a test of the program alone, VASP made r²SCAN+rVV10 single points on the same structures for 1099 steps of smaller fragments without spin. Its barriers differed from our DFT code's by a mean 0.004 eV (0.6% of their mean size), and by at most 0.03."], "outcome": "The top is a saddle that was converged on DFT's forces, with a negative curvature along its mode. DFT relaxations from its two sides gave the structures before and after it. Those could stop at 0.05 eV/Å, so either may be a shelf and no true minimum.", "top_above_the_reactants_eV": {"rev-vdW-DF2": 1.57, "r²SCAN+rVV10": 1.62, "optB88-vdW": 1.66, "RPBE": 1.77, "range": "0.20 eV, 12% of their mean size (0.09 eV without RPBE)"}, "reaction_energy_eV": {"rev-vdW-DF2": 0.86, "r²SCAN+rVV10": 0.85, "optB88-vdW": 0.96, "RPBE": 1.1, "range": "0.25 eV, 27% of their mean size (0.11 eV without RPBE)", "signs": "agree"}, "rates": {"about": "By transition-state theory, at kT/h over the highest in free energy of the top and the two sides, with no tunnelling, diffusion or count of equivalent paths. Where two fragments meet, a constant is per site, and is to be multiplied by both coverages. The adsorbate's atoms vibrate harmonically on a rigid slab, with imaginary modes and those under 50 cm⁻¹ raised to that, which understates the entropy of what is loosely bound.", "°C": [200, 300, 400], "forward": {"rev-vdW-DF2_zero_point_change_to_the_top_eV": -0.14, "rev-vdW-DF2_prefactor_over_the_top_at_300_°C_per_s": "8.7e+11", "log10_rate_constant_per_s": {"rev-vdW-DF2": [-3.4, -0.7, 1.2], "r²SCAN+rVV10": [-3.9, -1.1, 0.8], "optB88-vdW": [-4.3, -1.4, 0.6], "RPBE": [-5.5, -2.5, -0.3], "range": [2.1, 1.8, 1.5], "range_without_RPBE": [0.9, 0.7, 0.6]}}, "backward": {"rev-vdW-DF2_zero_point_change_to_the_top_eV": -0.09, "rev-vdW-DF2_prefactor_over_the_top_at_300_°C_per_s": "5.1e+12", "log10_rate_constant_per_s": {"rev-vdW-DF2": [6.0, 7.2, 8.0], "r²SCAN+rVV10": [5.4, 6.6, 7.6], "optB88-vdW": [6.2, 7.3, 8.1], "RPBE": [6.4, 7.5, 8.3], "range": [1.0, 0.9, 0.7], "range_without_RPBE": [0.8, 0.7, 0.5]}}}, "in_rev-vdW-DF2": {"apart": {"(CH3)3CN*": "N to 3 Mo", "O*": "O to 3 Mo", "CH3C(CH2)(CH3)N*": "C to 2 Mo; H to 1 Mo; N to 3 Mo", "OH*": "O to 3 Mo"}, "along_the_path": {"before": {"eV_against_the_top_on_the_structures_mesh": -1.56, "parting_C6–H7_Å": 1.1, "forming_H7–O15_Å": 2.51, "bonded": "N to 3 Mo; O to 3 Mo"}, "top": {"eV_against_the_top_on_the_structures_mesh": 0.0, "parting_C6–H7_Å": 1.58, "forming_H7–O15_Å": 1.12, "bonded": "C to 1 Mo; H to 1 Mo; N to 3 Mo; O to 3 Mo"}, "after": {"eV_against_the_top_on_the_structures_mesh": -0.6, "parting_C6–H7_Å": 3.55, "forming_H7–O15_Å": 0.97, "bonded": "C to 2 Mo; H to 1 Mo; N to 3 Mo; O to 3 Mo"}}, "at_the_top": {"bonds_to_the_slab_Å": {"C6–Mo(s)": [2.43], "H7–Mo(s)": [2.07], "N14–Mo(s)": [2.08, 2.08, 2.1], "O15–Mo(s)": [2.09, 2.1, 2.28]}, "own_bonds_Å": {"C1–C5": 1.53, "C5–C6": 1.55, "C5–C10": 1.53, "C5–N14": 1.5}, "bader_charge_e": -1.95, "bader_charges_e": {"C1": 0.02, "C5": 0.33, "C6": -0.39, "C10": 0.01, "N14": -1.22, "O15": -1.16}, "work_function_eV": {"clean": 4.84, "with_it": 4.31}, "d_band_centre_of_the_bonded_atoms_when_clean_eV": -0.21, "largest_move_of_a_slab_atom_Å": 0.25, "wavenumbers_cm-1": "791i 73 120 152 221 225 255 266 312 327 352 367 403 489 514 536 561 686 775 876 903 923 956 987 1020 1113 1141 1167 1206 1339 1346 1364 1412 1423 1436 1438 1680 2864 2889 2919 2937 2973 2985 3004 3012", "structure_Å": "C1 0.00 0.00 3.49; H2 -0.41 -0.92 3.03; H3 0.34 -0.24 4.51; H4 -0.81 0.74 3.55; C5 1.17 0.54 2.65; C6 2.30 -0.51 2.51; H7 3.71 -0.04 1.99; H8 1.89 -1.54 2.56; H9 2.96 -0.46 3.40; C10 1.71 1.83 3.30; H11 2.04 1.63 4.33; H12 0.93 2.60 3.32; H13 2.57 2.23 2.73; N14 0.68 0.85 1.27; O15 4.64 0.23 1.42; Mo(s) 3.04 -0.86 0.22; Mo(s) 0.29 -0.77 0.03; Mo(s) -0.73 1.86 0.08; Mo(s) 2.02 1.86 0.04; Mo(s) 5.82 -0.82 0.05; Mo(s) 4.72 1.83 0.06"}}, "run_times": ["a search for a fragment's poses with the learned potential PET-MAD (78 atoms): 202 s on 16 vCPUs (AMD EPYC).", "a search for a step's saddles with the learned potential PET-MAD (79 atoms): 817 s on 16 vCPUs (AMD EPYC).", "rev-vdW-DF2 search for a saddle and its ends in our DFT code, with the learned potential PET-MAD choosing the steps (79 atoms): 1,144 s on 16 vCPUs (AMD EPYC).", "rev-vdW-DF2 relaxation of a slab in our DFT code (64 atoms): 29 s on 16 vCPUs (AMD EPYC).", "rev-vdW-DF2 single point on a slab in our DFT code, with a search for lower electronic states, 3 runs (64 to 79 atoms): 20 to 417 s each on 16 vCPUs (AMD EPYC).", "r²SCAN+rVV10 single point on a slab in our DFT code, with a search for lower electronic states, 2 runs (64 to 79 atoms): 166 to 196 s each on 16 vCPUs (AMD EPYC).", "optB88-vdW single point on a slab in our DFT code, with a search for lower electronic states, 2 runs (64 to 79 atoms): 41 to 83 s each on 16 vCPUs (AMD EPYC).", "RPBE single point on a slab in our DFT code, with a search for lower electronic states, 2 runs (64 to 79 atoms): 45 to 54 s each on 16 vCPUs (AMD EPYC).", "searches for saddles and their ends with a learned potential, and not DFT (79 atoms): 13 s on one shared H100.", "rev-vdW-DF2 force constants of an adsorbate by finite differences in our DFT code, 3 runs (79 atoms): 583 to 683 s each on 16 vCPUs (AMD EPYC)."]}